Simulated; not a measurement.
{"formula": "Ti2Ir2Au", "space_group": "P4/mbm", "property": "Mössbauer parameters", "of": {"nucleus": "193Ir"}, "method": {"name": "r²SCAN", "program": "dft", "known_error": "These runs use's own PAW data, which differ from the ground state's."}, "notes": ["Spin–orbit coupling is left out, which can move the gradients at and beside Ir and Au. In our tests it moved some heavy elements' by next to nothing, and Bi's in Bi₂Se₃ by over half."], "values": {"sites": {"Ir": {"isomer_shift_mm_per_s": 1.54, "quadrupole_splitting_mm_per_s": -0.52, "Vzz_1e21_V_per_m2": -3.19, "asymmetry": 0.56, "Vzz_axis": "along c"}}}, "structure": {"cell": {"a": 7.356, "c": 2.937}, "sites": [["Ti", "4g", 0.1594, 0.6594, 0], ["Ir", "4h", 0.363, 0.863, 0.5], ["Au", "2b", 0, 0, 0.5]], "relaxed_in": "r²SCAN", "starting_structure": "a calculated one from the Alexandria database"}, "ground_state": {"method": "r²SCAN", "program": "dft", "energy_above_hull_meV_per_atom": 66, "magnetic_order": "none"}, "notes_on_the_results": {"notes": ["The parameters are for atoms at rest. Velocities are for the γ ray of 73 keV. The splitting has the sign of eQVzz, for the ground level's tabulated quadrupole moment Q of +751 mb (Stone, IAEA, INDC(NDS)-0833, 2021).", "At Ir, a coarser mesh of k-points changes the quadrupole splitting by 0.03 mm/s.", "By Löwdin's projections in the DFT code, Ir's d orbitals hold 8.05 electrons, and dxy + dx²−y² − (dxz + dyz)/2 − dz² is +0.09, with z along the axis of Vzz. These counts move charge from anions to cations, so they compare only between sites with like neighbours, and to about 0.03 electron. A positive imbalance makes Vzz more positive, but uneven p orbitals, which aren't counted, often outweigh it.", "The isomer shift is against Ir metal, from the density at the nucleus by a straight line that is fitted to the measured shifts of 7 sites. So few sites make the known error itself unsure, and five of them are complex ions, which we calculated in salts of our own choice."]}, "run_times": {"this_property": ["r²SCAN single point with electric field gradients (10 atoms, 2,432 k-points): 57 s on 4 vCPUs (Intel Xeon).", "r²SCAN single point with electric field gradients on a coarser k-mesh as a check (10 atoms, 1,080 k-points): 39 s on 4 vCPUs (Intel Xeon).", "r²SCAN single point (10 atoms, 550 k-points): 53 s on 4 vCPUs (Intel Xeon).", "Together these used 9.9 vCPU-minutes."]}}